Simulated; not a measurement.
{"property": "adsorption energy", "adsorbate": "NH2", "adsorbate_name": "amino radical", "adsorbate_formula": "H2N", "surface": "α-quartz SiO₂(10-10) with 7.6 vicinal silanols per nm²", "series": ["Adsorption of NHx on α-quartz SiO₂(10-10) with 7.6 vicinal silanols per nm², changing the number of H", "Adsorption of the radicals CH3, NH2, OH and F on α-quartz SiO₂(10-10) with 7.6 vicinal silanols per nm², changing the element", "Adsorption of NH2 on hydroxylated SiO₂, changing its form and face"], "definition": "The energy of the slab with one adsorbate, less those of the relaxed clean slab and the free adsorbate, so that a negative one means binding. It has no zero-point, thermal or spin–orbit term.", "method": "Plane-wave PAW DFT, with a dipole correction and Gaussian smearing of 0.01 eV, extrapolated to none. r²SCAN+rVV10 relaxed the slabs at a cutoff of 570 eV with the Γ point. rev-vdW-DF2, RPBE-D3, HSE06-D3 and ωB97M-V are self-consistent single points on those structures, at 510 eV (570 for ωB97M-V). D3 is the dftd3 library's, with zero damping for RPBE and Becke–Johnson damping for HSE06. The free adsorbate is in a box, at Γ. The DFT code's cutoffs are the middle of a smooth edge, and its single points have its search for lower electronic states. Its runs with the adsorbate are spin-polarised, with the total moment held.", "slab": "The slab was cut from the bulk crystal, with six planes of Si. Its lowest layers are held at the bulk's places, and their cut bonds are capped with OH. Its top was annealed with the learned potential PET-MAD-S 1.6, and r²SCAN+rVV10 then chose among several forms. Its cell has 30 Si, 70 O and 20 H, and one adsorbate on one side, which is 0.76 per nm².", "search": "The learned potential PET-MAD with D3 proposed poses from 80 starts and 24 further moves. DFT took a few steps in 11 trials, and went on to relax 5. The search was for the whole molecule, and didn't look for its reactions, whose products may lie much lower. Starts were put in contact, so a barrier may lie between the gas and a structure here.", "known_errors": "Against 14 measured energies of small molecules on hydroxylated silica, r²SCAN+rVV10 failed our check. It missed them by 0.51 eV on average (95% of their mean), mostly binding too strongly, and changes between like cases by 0.30 eV (326%). The other methods' errors in the energies were 83% in rev-vdW-DF2, 78% in RPBE-D3, 101% in HSE06-D3 and 93% in ωB97M-V. All but one of those cases set a powder against the best site of a small patch of glass, which has deep hollows and strained Si. They leave out additions across a Si–O bond, by a rule made after the first results. On quartz, the one crystal, r²SCAN+rVV10's error was 5%. None of those adsorbates was a radical or a reactive fragment. In 76 adsorptions of molecules on silicon and, less often, its oxide and nitride, mostly weak ones, the mean differences from our values corrected to CCSD(T) were 8% (0.05 eV) for r²SCAN+rVV10, 10% for rev-vdW-DF2, 12% for ωB97M-V, 15% for RPBE-D3 and 17% for HSE06-D3. In 70 random cases, two searches that were at least as thorough as this one differed by over 0.05 eV in five (by up to 1.2 eV, or about 50%), and in a sixth only one of them found a minimum with the molecule whole. So a lower structure is missed in a few per cent or more. In 25 cases, 1.3 to 2 times the area moved the energy by 0.02 eV on average (1%), and 0.19 at most. In 27 cases on nine crystalline faces, a slab half as thick again moved it by 0.01 eV on average (1%) and 0.08 at most, but on rutile TiO₂(110) the thickness moved it by up to 0.3 eV (12%).", "adsorption_energy_eV": {"r²SCAN+rVV10": -0.57, "rev-vdW-DF2": -0.53, "RPBE-D3": -0.49, "HSE06-D3": -0.55, "ωB97M-V": -0.51}, "agreement": "The 5 functionals agree on the sign. They span 0.08 eV, or 14% of r²SCAN+rVV10's value.", "in_r²SCAN+rVV10": {"geometry": {"about": "A bond here is a distance within 0.4 Å of the sum of two covalent radii, or 0.3 Å with H.", "binding": "No atom of it is within bonding distance of the surface. It accepts 1 hydrogen bond.", "hydrogen_bonds_ang": [{"surface O–H···N": 1.66}], "height_of_its_lowest_N_over_the_outermost_O_ang": 1.55, "its_most_changed_bonds_free_and_adsorbed_ang": {"N–H": [[1.026, 1.021], [1.026, 1.023]]}, "largest_move_in_the_slab_but_for_H_ang": {"O": 0.34}, "shortest_distance_to_its_periodic_images_ang": 10.29}, "parts_of_the_energy_eV": {"straining_the_slab": 0.19, "straining_the_adsorbate": 0.01, "joining_the_two_in_those_shapes": -0.77}, "rVV10's_term_within_the_whole_eV": -0.1, "bader_charges_e": {"net_on_the_adsorbate's_atoms": 0.06, "at_its_closest_bonds_before_and_after": {"surface H (which had bonds to 1 O)": [0.64, 0.65], "adsorbate N (which had bonds to 2 H)": [-0.67, -0.74]}}, "dipole_of_the_free_adsorbate_debye": 1.77, "shift_of_the_vacuum_level_on_adsorption_eV": -0.44, "moments_muB": {"free_adsorbate": 1.0, "clean_slab": 0.0, "slab_with_the_adsorbate": 1.0, "of_which_on_the_adsorbate_by_hirshfeld": 0.96}, "vibrations": {"about": "Harmonic and unscaled. The slab is fixed. Modes against the surface are rough, and those under 100 cm⁻¹ aren't listed.", "free_per_cm": [3455, 3361, 1531], "adsorbed_per_cm": [3514, 3404, 1512, 468, 388, 225, 203, 117], "change_of_zero_point_energy_on_adsorption_eV": 0.1}, "structure": {"about": "In Å, from the slab's nearest atom, with z along the outward normal.", "cell_ang": [[11.121, 0.0, 0.0], [0.937, 11.766, 0.0], [0.0, 0.0, 26.0]], "adsorbate": ["N -0.97 0.88 1.02", "H -1.81 0.46 1.41", "H -1.03 1.89 1.16"], "nearest_atoms_of_the_slab": ["H 0.00 0.00 0.00", "O -3.05 -0.62 -0.37", "H -3.40 0.28 -0.47", "O 0.54 -0.47 -0.71", "O -0.11 4.09 -0.35", "O 0.85 2.03 -1.53", "Si -0.20 3.23 -1.72", "O -1.66 2.57 -2.00", "O -3.86 1.93 -0.71", "H -0.52 4.98 -0.36", "Si 1.06 0.47 -1.92", "Si -2.88 -1.47 -1.73", "H 1.16 -2.00 -0.40", "H -4.79 2.03 -0.47"]}}, "orbital_levels_from_the_vacuum_eV": {"about": "A thin slab's edges differ from a thick crystal's, and may be those of either face. An empty level within 1.2 eV of the vacuum is left out.", "r²SCAN+rVV10": {"clean_slab_over_the_whole_zone": {"highest_filled": -8.49, "lowest_empty": -2.05}, "free_adsorbate": {"highest_filled": -7.51, "lowest_empty": -3.56}, "with_the_adsorbate_on_the_mesh": {"highest_filled": -7.97, "lowest_empty": -4.49, "shares_of_those_on_the_adsorbate": [0.0, 0.91]}}, "HSE06": {"clean_slab_over_the_whole_zone": {"highest_filled": -9.4, "lowest_empty": -1.85}, "free_adsorbate": {"highest_filled": -8.4, "lowest_empty": -3.23}, "with_the_adsorbate_on_the_mesh": {"highest_filled": -8.87, "lowest_empty": -4.03, "shares_of_those_on_the_adsorbate": [0.0, 0.92]}}}, "runs_below": "They are those on the slab with its adsorbate, and any that ran out of memory. The references' had like inputs, and are left out with their warnings. The first steps were stopped after six on purpose, which the DFT code can call a failure.", "run_times": ["search for poses with the learned potential PET-MAD-S 1.6.0 and D3 (123 atoms): 1,130 s on 16 vCPUs (Intel Xeon).", "r²SCAN+rVV10 first steps from several poses in the DFT code, 3 runs (123 atoms): 311 to 510 s each on 8 vCPUs (AMD EPYC, Intel Xeon).", "r²SCAN+rVV10 relaxation, 5 runs (123 atoms): 157 to 533 s each on 8 vCPUs (AMD EPYC, Intel Xeon).", "r²SCAN+rVV10 forces at displaced structures, for vibrations, in the DFT code (123 atoms): 1,106 s on 8 vCPUs (Intel Xeon).", "r²SCAN+rVV10 single point, 2 runs (123 atoms): 149 to 274 s each on 8 vCPUs (Intel Xeon).", "rev-vdW-DF2 and RPBE single points (123 atoms): 84 s on 8 vCPUs (AMD EPYC).", "HSE06 single point (123 atoms): 511 s on 8 vCPUs (AMD EPYC).", "run in the DFT code that needed more memory: 548 s on 8 vCPUs (Intel Xeon).", "ωB97M-V single point (123 atoms): 674 s on 16 vCPUs (AMD EPYC)."]}